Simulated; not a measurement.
{"material": "amorphous SiO₂/largely crystalline HfO₂ with an oxide layer of 75% Mg and 25% Ga", "family": "dipole layers between amorphous silica and largely crystalline hafnia", "design": {"dopant": "Ga", "codopant": "Mg", "share": 75}, "added_cations_1e14_per_cm2": {"Ga": 1.81, "Mg": 5.44}, "method": "Learned potentials made this structure. NEP89 quenched the two films, and PET-MAD relaxed them, and then, with every mass set to 25 u, melted the middle of the stack at 5000 K, held it at 3200 K for 4.5 ps, cooled it to 1400 K in 9 ps and then to 100 K, and relaxed it. r²SCAN at 500 eV (PAW, Γ point, dipole correction) then relaxed it for up to 12 steps, towards 0.12 eV/Å. Atoms tagged 0 stayed where the potentials put them, and those tagged 2 moved as one body. The undoped stacks' and crystalline oxides' values were calculated beforehand in the DFT code, with the same PAW files. A threshold shift is the vacuum step of a blank, which is the same stack with a layer of HfO₂, less this stack's.", "check_against_measurements": "This method missed its check: for six elements, differences between mean shifts were 0.32 V off, where 0.25 was allowed and predicting no change gives 0.44. That supports a large change's direction, and not its size. The other quantities are unchecked. No measured shift was compared for Ga.", "limits": "There is no silicon channel, gate metal or fixed charge, and the layer was put at the interface by hand. The potentials have no explicit long-range electrostatics. PET-MAD's energies favour large dipoles more than r²SCAN's do, so it probably exaggerates differences between layers. The slab's free faces can set its gap. The melt's height is fixed by an assumed volume for each oxide, which the added thickness mostly repeats.", "note": "This is one small glass. Its step scatters from glass to glass by 0.6 to 1.2 V, depending on the layer, so only the mean of many is a prediction. A state's shares are as the DFT code divides it among the atoms, and another division would give other shares.", "zero_of_the_shifts": "The blank only adds HfO₂ to HfO₂, which should shift nothing, yet its vacuum step lies 0.26 ± 0.05 V from that of the stack with no layer, for an unknown cause. So the zero of these shifts is unsure by about that much, and those from the blank were mostly more negative than the measured ones. This layer's mean shift is negative from the blank and positive from the stack with no layer, so the calculation doesn't show which way it moves a threshold.", "threshold_shift_of_all_cells_V": {"mean": -0.257, "standard_error": 0.077, "cells": 128, "mean_from_the_stack_with_no_layer": 0.007}, "r2SCAN": {"vacuum_step_hafnia_less_silica_eV": 0.23, "slab_gap_eV": 3.841, "highest_filled_state_shares": {"Si": 0.0, "O": 0.95, "Hf": 0.05, "Mg": 0.0, "Ga": 0.0}, "lowest_empty_state_shares": {"Si": 0.18, "O": 0.65, "Hf": 0.05, "Mg": 0.1, "Ga": 0.01}, "threshold_shift_V": -1.758, "largest_force_left_eV_per_angstrom": 0.272, "dopants": {"Ga": {"effective_coordination_number": 4.39, "oxygen_bond_angstrom": 1.894, "share_of_its_oxygens_on_Si": 0.22, "share_of_its_oxygens_on_Hf": 0.78}, "Mg": {"effective_coordination_number": 4.14, "oxygen_bond_angstrom": 2.018, "share_of_its_oxygens_on_Si": 0.36, "share_of_its_oxygens_on_Hf": 0.73}}, "Si_O_Si_bridges": 43, "oxygens_on_one_Si": 10, "O_O_bonds": 0}, "structure_from_the_learned_potentials": {"cell_angstrom": [10.5, 10.5, 28.0], "elements": "Si O O O O O O O O O Si O Si O O Si Si Si O O O O Si O O O O O Si O O Si O O O Si Si O O O O O O O O Si O Si O O Si Si Si O Si Si Si Si O O Si O O Si O O O Si O O Si O O O Hf Hf Hf O O Hf Hf O O O O Hf O O O Hf O O Hf O O O Hf O O Hf Hf Hf O Hf O O O O Hf O Hf O O O Hf Hf O O O O Hf O Hf O Hf O O O O Hf O O O O O O O Hf O O O O Hf Hf O O O O Mg Ga Ga Mg O O Mg Mg O Mg Mg O O", "tags": "10111111100010110000100100100100111111000100100010111111100011001100011121121111111122221112121212122121122122222111212221212212122211211121122211111111111111111", "positions_angstrom": [[7.297, 4.361, 12.217], [1.604, 3.578, 8.535], [9.028, 1.439, 9.802], [7.877, 5.869, 12.09], [6.863, 3.912, 13.69], [7.878, 9.686, 9.679], [7.354, 0.704, 11.763], [3.685, 2.039, 13.384], [5.276, 10.437, 10.535], [5.848, 6.997, 8.897], [1.526, 3.075, 7.001], [8.261, 9.441, 5.27], [8.717, 1.623, 11.41], [1.726, 1.472, 6.936], [9.276, 8.052, 11.764], [0.385, 8.008, 11.693], [8.939, 3.014, 5.916], [4.393, 4.19, 6.943], [9.164, 0.213, 7.393], [5.529, 4.785, 5.885], [2.857, 9.588, 10.092], [5.599, 0.946, 6.099], [9.341, 0.075, 5.776], [1.376, 0.646, 14.235], [7.541, 5.536, 7.455], [2.897, 3.779, 6.338], [3.194, 1.468, 9.37], [0.413, 10.182, 5.514], [8.28, 0.438, 8.714], [0.839, 6.648, 12.462], [4.138, 5.215, 8.176], [7.196, 8.347, 5.902], [3.852, 3.74, 10.082], [6.764, 8.374, 11.454], [1.888, 2.778, 11.287], [0.094, 0.017, 13.449], [2.007, 8.632, 9.101], [9.825, 2.459, 15.541], [1.435, 9.415, 7.754], [3.192, 10.084, 5.866], [8.231, 4.339, 5.213], [0.807, 9.308, 12.574], [5.116, 2.912, 7.639], [6.744, 0.899, 8.429], [8.256, 6.805, 9.731], [7.1, 5.345, 5.895], [7.702, 2.66, 6.94], [7.386, 6.855, 8.398], [3.078, 7.518, 8.574], [7.171, 6.848, 5.215], [2.537, 2.889, 9.775], [4.3, 6.556, 9.032], [2.685, 3.129, 12.716], [5.962, 4.328, 11.297], [4.001, 0.081, 9.552], [7.972, 7.268, 11.272], [6.77, 9.897, 10.877], [1.708, 10.411, 6.498], [7.702, 8.119, 7.432], [9.097, 1.572, 5.125], [5.488, 8.946, 14.323], [3.549, 4.518, 12.523], [4.488, 10.1, 8.095], [6.295, 1.896, 7.237], [0.872, 8.048, 10.12], [9.9, 1.09, 12.379], [5.653, 8.899, 5.92], [4.717, 10.113, 6.486], [10.487, 3.394, 6.427], [5.243, 10.318, 13.496], [4.412, 4.76, 11.178], [4.154, 6.252, 10.626], [4.634, 5.939, 22.875], [1.072, 5.929, 18.896], [7.814, 4.198, 18.761], [6.073, 9.442, 21.348], [0.461, 5.365, 13.916], [3.938, 8.776, 14.908], [0.88, 0.683, 17.249], [7.49, 0.717, 18.761], [2.494, 7.729, 18.808], [6.005, 0.822, 17.435], [8.853, 2.381, 18.92], [7.272, 1.726, 14.74], [2.192, 5.941, 22.824], [0.823, 2.441, 21.343], [9.885, 9.441, 22.875], [4.958, 0.692, 21.057], [9.409, 4.327, 17.251], [8.126, 3.536, 15.332], [8.834, 9.369, 19.024], [10.207, 7.691, 21.06], [4.953, 9.558, 17.336], [4.959, 7.69, 21.062], [3.836, 7.572, 17.246], [10.208, 4.192, 21.059], [10.245, 9.483, 17.632], [2.192, 2.442, 22.816], [6.357, 7.314, 17.209], [8.739, 4.19, 22.452], [6.076, 2.441, 21.353], [10.343, 2.451, 17.591], [9.885, 5.941, 22.875], [7.657, 7.662, 18.752], [3.61, 9.511, 18.924], [4.958, 4.19, 21.061], [2.234, 0.689, 20.861], [1.162, 8.004, 17.173], [0.824, 5.942, 21.349], [2.193, 9.445, 22.822], [3.486, 4.189, 22.449], [7.444, 2.444, 22.831], [7.486, 4.187, 20.868], [6.246, 7.586, 14.019], [2.661, 4.108, 18.629], [10.349, 6.14, 17.332], [7.486, 0.696, 20.868], [6.421, 2.558, 19.277], [7.485, 7.691, 20.867], [4.634, 9.44, 22.872], [3.486, 0.689, 22.447], [3.54, 6.0, 19.204], [6.073, 5.94, 21.351], [9.156, 5.208, 14.623], [3.488, 7.689, 22.45], [7.443, 9.444, 22.822], [9.045, 7.757, 16.892], [2.236, 4.193, 20.863], [1.045, 9.461, 19.227], [8.738, 7.69, 22.451], [9.887, 2.44, 22.872], [10.207, 0.69, 21.057], [9.437, 9.962, 14.467], [8.896, 6.072, 18.876], [4.634, 2.438, 22.875], [3.636, 2.331, 18.739], [1.115, 2.441, 19.237], [2.48, 0.714, 18.613], [7.444, 5.942, 22.824], [1.53, 3.514, 16.957], [6.369, 5.818, 19.219], [2.236, 7.691, 20.866], [0.823, 9.441, 21.347], [8.739, 0.69, 22.451], [6.288, 9.375, 19.098], [8.755, 0.436, 17.072], [6.551, 9.476, 15.609], [8.358, 3.198, 11.684], [5.837, 1.681, 13.391], [8.011, 0.23, 15.381], [4.966, 6.087, 17.914], [1.269, 2.328, 15.24], [1.199, 6.147, 15.503], [3.504, 0.314, 16.691], [2.594, 7.584, 15.742], [7.42, 7.548, 15.57], [1.472, 3.596, 13.733], [3.342, 0.204, 14.411], [5.277, 2.706, 17.639], [4.283, 4.448, 17.362], [6.944, 3.784, 16.935]]}, "structure_after_r2SCAN": {"cell_angstrom": [10.5, 10.5, 28.0], "elements": "Si O O O O O O O O O Si O Si O O Si Si Si O O O O Si O O O O O Si O O Si O O O Si Si O O O O O O O O Si O Si O O Si Si Si O Si Si Si Si O O Si O O Si O O O Si O O Si O O O Hf Hf Hf O O Hf Hf O O O O Hf O O O Hf O O Hf O O O Hf O O Hf Hf Hf O Hf O O O O Hf O Hf O O O Hf Hf O O O O Hf O Hf O Hf O O O O Hf O O O O O O O Hf O O O O Hf Hf O O O O Mg Ga Ga Mg O O Mg Mg O Mg Mg O O", "tags": "10111111100010110000100100100100111111000100100010111111100011001100011121121111111122221112121212122121122122222111212221212212122211211121122211111111111111111", "positions_angstrom": [[7.299, 4.402, 12.213], [1.604, 3.578, 8.535], [8.987, 1.461, 9.789], [8.036, 5.849, 12.068], [6.87, 4.139, 13.713], [7.878, 9.665, 9.645], [7.313, 0.653, 11.724], [3.681, 1.927, 13.269], [5.274, 10.408, 10.505], [5.848, 6.997, 8.897], [1.526, 3.075, 7.001], [8.261, 9.441, 5.27], [8.676, 1.592, 11.404], [1.726, 1.472, 6.936], [9.283, 8.108, 11.68], [0.387, 7.946, 11.621], [8.939, 3.014, 5.916], [4.393, 4.19, 6.943], [9.164, 0.213, 7.393], [5.529, 4.785, 5.885], [2.841, 9.581, 10.08], [5.599, 0.946, 6.099], [9.341, 0.075, 5.776], [1.339, 0.592, 14.111], [7.541, 5.536, 7.455], [2.897, 3.779, 6.338], [3.204, 1.462, 9.337], [0.413, 10.182, 5.514], [8.28, 0.438, 8.714], [0.752, 6.535, 12.324], [4.138, 5.215, 8.176], [7.196, 8.347, 5.902], [3.893, 3.712, 10.074], [6.772, 8.318, 11.407], [1.891, 2.751, 11.238], [0.085, -0.074, 13.341], [2.015, 8.618, 9.081], [9.599, 2.238, 15.294], [1.435, 9.415, 7.754], [3.192, 10.084, 5.866], [8.231, 4.339, 5.213], [0.86, 9.223, 12.5], [5.116, 2.912, 7.639], [6.744, 0.899, 8.429], [8.279, 6.768, 9.705], [7.1, 5.345, 5.895], [7.702, 2.66, 6.94], [7.386, 6.855, 8.398], [3.108, 7.534, 8.542], [7.171, 6.848, 5.215], [2.56, 2.885, 9.758], [4.299, 6.555, 9.033], [2.681, 3.055, 12.68], [5.99, 4.428, 11.265], [3.987, 0.072, 9.545], [8.014, 7.25, 11.241], [6.76, 9.84, 10.836], [1.708, 10.411, 6.498], [7.702, 8.119, 7.432], [9.097, 1.572, 5.125], [5.395, 8.742, 14.157], [3.556, 4.443, 12.513], [4.488, 10.1, 8.095], [6.295, 1.896, 7.237], [0.876, 7.99, 10.05], [9.893, 1.003, 12.274], [5.653, 8.899, 5.92], [4.717, 10.113, 6.486], [10.487, 3.394, 6.427], [5.043, 10.05, 13.272], [4.41, 4.754, 11.183], [4.102, 6.236, 10.615], [4.25, 5.626, 22.639], [0.719, 5.645, 18.593], [7.432, 3.868, 18.562], [5.688, 9.129, 21.112], [0.372, 5.228, 13.774], [3.938, 8.685, 14.987], [0.598, 0.386, 17.025], [7.165, 0.415, 18.525], [2.103, 7.39, 18.577], [5.733, 0.475, 17.142], [8.495, 2.061, 18.768], [7.093, 1.602, 14.467], [1.808, 5.628, 22.588], [0.438, 2.128, 21.107], [9.5, 9.127, 22.639], [4.574, 0.378, 20.821], [9.022, 3.941, 17.123], [7.918, 3.365, 15.255], [8.454, 9.103, 18.715], [9.822, 7.378, 20.824], [4.592, 9.257, 17.172], [4.575, 7.377, 20.826], [3.531, 7.264, 17.094], [9.824, 3.878, 20.823], [9.948, 9.186, 17.37], [1.808, 2.128, 22.58], [6.036, 7.088, 16.945], [8.354, 3.876, 22.216], [5.691, 2.127, 21.117], [9.974, 2.09, 17.42], [9.5, 5.627, 22.639], [7.315, 7.385, 18.507], [3.23, 9.216, 18.679], [4.574, 3.876, 20.825], [1.85, 0.375, 20.625], [0.871, 7.753, 16.878], [0.439, 5.628, 21.113], [1.808, 9.131, 22.586], [3.102, 3.875, 22.213], [7.059, 2.13, 22.595], [7.102, 3.873, 20.632], [5.938, 7.294, 13.806], [2.308, 3.857, 18.424], [9.952, 5.79, 17.012], [7.102, 0.383, 20.632], [6.042, 2.231, 19.033], [7.101, 7.377, 20.631], [4.249, 9.127, 22.636], [3.102, 0.376, 22.21], [3.193, 5.692, 19.007], [5.688, 5.626, 21.115], [9.21, 5.156, 14.868], [3.103, 7.376, 22.214], [7.058, 9.131, 22.586], [8.762, 7.475, 16.642], [1.852, 3.879, 20.626], [0.658, 9.12, 18.994], [8.353, 7.377, 22.215], [9.502, 2.126, 22.636], [9.822, 0.377, 20.821], [9.422, 9.847, 14.316], [8.544, 5.783, 18.564], [4.249, 2.125, 22.639], [3.273, 2.066, 18.555], [0.749, 2.115, 19.01], [2.14, 0.448, 18.42], [7.059, 5.628, 22.588], [1.116, 3.342, 16.794], [6.011, 5.528, 18.964], [1.851, 7.377, 20.63], [0.439, 9.128, 21.111], [8.354, 0.377, 22.215], [5.916, 9.07, 18.884], [8.527, 0.297, 16.858], [6.623, 9.23, 15.222], [8.303, 3.153, 11.739], [5.668, 1.357, 13.159], [7.909, 0.108, 15.108], [4.622, 5.775, 17.681], [1.054, 2.229, 15.135], [1.285, 5.933, 15.214], [3.22, 0.164, 16.533], [2.429, 7.437, 15.538], [7.188, 7.236, 15.336], [1.427, 3.478, 13.648], [3.245, 0.101, 14.422], [4.9, 2.364, 17.403], [3.927, 4.143, 17.134], [6.586, 3.462, 16.736]]}, "run_times": ["melt and quench of 2 cells with the learned potential PET-MAD, 64 runs (161 atoms): 2,047 to 5,762 s each on 4 vCPUs (AMD EPYC, Intel Xeon).", "r²SCAN relaxation, 128 runs (161 atoms): 95 to 1,109 s each on 16 vCPUs (AMD EPYC, Intel Xeon).", "HSE06 single point, 4 runs (161 atoms): 437 to 727 s each on 16 vCPUs (AMD EPYC, Intel Xeon)."]}